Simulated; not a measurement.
{"formula": "ThNi2Si2", "space_group": "I4/mmm", "property": "surface energy and work function", "of": {"face": "(0 0 1)", "terminations": ["Th, with Si at 1.25 Å beneath it as cut", "Si, with 2 Ni at 1.13 Å beneath it as cut"]}, "method": {"name": "r²SCAN on a slab", "program": "dft", "known_error": "In our r²SCAN tests, work functions were 0.2 eV too low on average and up to 0.7 (37 faces of 16 crystals), and five elements' mean surface energies within 21% of measurement; compounds' are untested."}, "notes": ["The slab has no spin, so any moment that Ni would take up at the face is left out.", "The surface stress is rough: in our test on one face of a metal, it went from 0.8 to 1.9 N/m with the mesh and the thickness.", "The cut breaks 24.1 Th–Ni (3.13 Å), 24.1 Th–Si (3.14 Å) and 6.0 Si–Si (2.49 Å) bonds per nm², for the two new faces together.", "The slab's two sides differ, so its energy and stress are their means, and any pair of numbers is in the order of the terminations.", "The slab is bare and stoichiometric. A learned potential (PET-OMat) chose its cut and starting positions, from which r²SCAN relaxed it, with its middle held. A reconstruction may have been missed, and no other thickness was tried.", "The values leave out spin–orbit coupling.", "The remaining notes are on the crystal's structure and ground state.", "A real form can lie above another if it is made at high pressure or temperature. DFT can also misrank two forms, as r²SCAN puts rutile above anatase, and hcp Co above bcc."], "caution": "The crystal's structure or ground state is in some doubt; see the notes after the results.", "structure": {"cell": {"a": 4.074, "c": 9.499}, "sites": [["Th", "2a", 0, 0, 0], ["Ni", "4d", 0, 0.5, 0.25], ["Si", "4e", 0, 0, 0.369]], "relaxed_in": "r²SCAN", "starting_structure": "a measured one from the Crystallography Open Database", "slab": {"atoms": 15, "thickness_A": 14.2, "surface_cell": {"a": 4.07, "b": 4.07, "gamma": 90.0}}}, "values": {"mean_surface_energy_J_per_m2": 1.91, "work_function_eV": [2.67, 4.8], "mean_tensile_surface_stress_averaged_over_directions_N_per_m": 0.6, "outer_atoms_move_out_from_slab_middle_A": [{"Th": -0.29}, {"Si": -0.2}]}, "ground_state": {"method": "r²SCAN", "program": "dft", "energy_above_hull_meV_per_atom": 14, "magnetic_order": "none"}, "notes_on_the_results": {"notes": ["Another cut of this face gives 1.99 J/m².", "The remaining notes are on the crystal's structure and ground state.", "The crystal lies 14 meV per atom above another structure of this formula, one built by analogy with a form of ThPt₂Si₂, in space group P4/nmm."]}, "run_times": {"this_property": ["The learned potential PET-OMat, first guess at the structure, which DFT may not use (5 atoms): 11 s on 4 vCPUs (AMD EPYC).", "The learned potential PET-OMat, screening and relaxations of candidate slabs, 3 runs (at most 112 atoms): from 30 s (1 face) to 81 s (12 faces) on 16 vCPUs, summing to 2.8 min.", "r²SCAN relaxation in a fixed cell (30 atoms, 45 k-points, cell with vacuum, 6 steps): 94 s on 4 vCPUs (AMD EPYC 9R45).", "r²SCAN single point, 3 runs: from 20 s (5 atoms, 14×14×14 k-mesh) to 1.8 min (30 atoms, 98 k-points, cell with vacuum) on 4 vCPUs, summing to 2.9 min.", "r²SCAN relaxation in a fixed cell, 4 runs (cell with vacuum): from 15 s (15 atoms, 81 k-points, 5 steps) to 63 s (40 atoms, 36 k-points, 5 steps) on 16 vCPUs (AMD EPYC), summing to 2.4 min.", "r²SCAN single point, 2 runs: 44 s (15 atoms, 196 k-points, cell with vacuum) and 47 s (5 atoms, 3,528 k-points) on 4 vCPUs (AMD EPYC).", "r²SCAN single point, 5 runs: from 19 s (10 atoms, 1,372 k-points) to 63 s (40 atoms, 84 k-points, cell with vacuum) on 16 vCPUs (AMD EPYC), summing to 2.9 min.", "Together these used 2.6 vCPU-hours.", "These runs were for 5 cuts of its faces together."]}}